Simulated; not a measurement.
{"formula": "Li2Pb3Se4", "space_group": "C2/m", "property": "refractive index and optical absorption", "method": {"name": "r²SCAN+rVV10 by independent particles, moved to HSE06's gap, without excitons, local fields, phonons or spin–orbit coupling", "program": "dft", "known_error": "In our tests on 54 crystals with direct gaps over 1.2 eV, it missed the refractive index measured below the gap by 3% on average, while Abbe numbers were about a quarter too high, and absorption near the edge was often only half the measured."}, "notes": ["If p, d or f levels of Pb form a band edge, spin–orbit coupling mixes them, which can shrink the spread between polarisations.", "The onsets share the error of HSE06's gap. In our tests on 56 compounds of Tl, Pb or Bi, HSE06 without spin–orbit coupling missed the measured gap by 0.5 eV on average, and was usually too wide.", "Coordinates of k are in the reciprocal axes of the conventional cell.", "The remaining notes are on the crystal's structure and ground state.", "Without spin–orbit coupling, the gap in r²SCAN+rVV10 of a compound of Pb, Bi or Po can be far wider than the real one, as it is in PbTe and Bi₂Te₃.", "With spin–orbit coupling a gap in r²SCAN+rVV10 is usually too narrow, so it needn't be nearer the real one than the gap without."], "caution": "Some of these results are doubtful; see the notes after them.", "structure": {"cell": {"a": 13.894, "b": 4.272, "c": 9.557, "beta": 127.44}, "sites": [["Li", "4i", 0.3134, 0, 0.6334], ["Pb", "2a", 0, 0, 0], ["Pb", "4i", 0.3852, 0, 0.2603], ["Se", "4i", 0.0854, 0, 0.3787], ["Se", "4i", 0.3138, 0, 0.9058]], "relaxed_in": "r²SCAN+rVV10", "starting_structure": "a calculated one from the Alexandria database"}, "values": {"refractive_index_at_long_wavelengths": 3.36, "electronic_permittivity": 11.3, "refractive_index_at_589_nm": 4.14, "refractive_index_at_589_nm_by_polarisation": {"nearly perpendicular to the ab plane": 3.95, "along b": 4.22, "at 3° from a": 4.29}, "birefringence_at_long_wavelengths": 0.143, "birefringence_at_589_nm": 0.344, "abbe_number": null, "onset_of_direct_absorption_at_1_per_μm_eV": 1.64, "onset_above_band_gap_eV": 0.13, "onset_of_direct_absorption_at_10_per_μm_eV": 2.04, "direct_absorption_at_589_nm_per_μm": 11, "efficiency_of_an_ideal_solar_cell_0.5_μm_thick_by_direct_absorption_percent": 27.6}, "ground_state": {"method": "r²SCAN+rVV10", "program": "dft", "energy_above_hull_meV_per_atom": 51, "magnetic_order": "none"}, "notes_on_the_results": {"notes": ["Every transition is moved up by 0.18 eV, which makes the least direct gap 1.54 eV, as in HSE06. The band gap in HSE06 is 1.51 eV, and without phonons nothing is absorbed between the two.", "The transition across r²SCAN+rVV10's least direct gap, at a point near k = (0.95, 0, −0.56), is allowed: its Kane energy 2|p|²/m is 1.58 eV, as a mean over polarisations.", "Some polarisation reaches 1 per μm at 1.56 eV, and at 1.83 eV all of them do, a spread of 0.27 eV. The first polarisation lies nearly perpendicular to the bc plane and the last along b, 90° apart.", "Up to 9 eV, the mean ε₂, smoothed by 0.1 eV, has peaks of 23 at 3.5 eV and 4.4 at 7.6 eV.", "Light of 589 nm lies above the direct gap, so the index there is the real part of a complex one, which we haven't tested and which can change fast with the wavelength. The mean index rises by 0.1654 from 656 to 486 nm, for an Abbe number of 19.0, which doesn't count, since the crystal absorbs at or near those wavelengths.", "Sunlight (AM1.5G) offers 28.6 mA/cm² above the band gap of 1.51 eV, of which a film 500 nm thick on a mirror, with no reflection at its front, absorbs 24.8. With only the radiative loss of a perfect absorber with that gap, a film's efficiency would be 27.6%.", "Spin–orbit coupling, which is left out, narrows the least direct gap by 0.43 eV, and may move the onsets by as much. A solar cell's efficiency could be far from this one."]}, "run_times": {"this_property": ["HSE06 single point with band energies (9 atoms, 81 k-points, bands at 10 k-points): 99 s on 16 vCPUs (Intel Xeon).", "r²SCAN+rVV10 single point with independent-particle optics (9 atoms, 81 k-points, 98 bands, k·p interpolation between the k-points): 49 s on 4 vCPUs (Intel Xeon).", "r²SCAN+rVV10 single point with independent-particle optics (9 atoms, 81 k-points, 1 k-point for the optics, 14 empty bands): 39 s on 4 vCPUs (Intel Xeon).", "Together these used 32 vCPU-minutes."]}}